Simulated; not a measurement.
{"formula": "Ca3Lu4O9", "space_group": "R3", "property": "refractive index and optical absorption", "method": {"name": "r²SCAN by independent particles, moved to HSE06's gap, without excitons, local fields, phonons or spin–orbit coupling", "program": "dft", "known_error": "In our tests on 54 crystals with direct gaps over 1.2 eV, it missed the refractive index measured below the gap by 3% on average, while Abbe numbers were about a quarter too high, and absorption near the edge was often only half the measured."}, "notes": ["r²SCAN puts lutetium's filled 4f level too high, so it may form the valence top here or mix into it, where a real crystal's doesn't.", "The remaining notes are on the crystal's structure and ground state.", "The gap in r²SCAN is typically 20 to 30% too narrow, by our tests."], "values": {"refractive_index_at_long_wavelengths": 1.88, "electronic_permittivity": 3.55, "refractive_index_at_589_nm": 1.91, "refractive_index_at_589_nm_by_polarisation": {"across c": 1.91, "along c": 1.92}, "birefringence_at_long_wavelengths": 0.004, "birefringence_at_589_nm": 0.005, "abbe_number": 44, "onset_of_direct_absorption_at_1_per_μm_eV": 5.49, "onset_above_band_gap_eV": 0.11, "onset_of_direct_absorption_at_10_per_μm_eV": 6.26, "direct_absorption_at_589_nm_per_μm": 0, "efficiency_of_an_ideal_solar_cell_0.5_μm_thick_by_direct_absorption_percent": 0.0}, "structure": {"cell": {"a": 5.705, "c": 24.493}, "sites": [["Ca", "3a", 0, 0, 0], ["Ca", "3a", 0, 0, 0.1749], ["Ca", "3a", 0, 0, 0.5614], ["Lu", "3a", 0, 0, 0.3054], ["Lu", "3a", 0, 0, 0.4308], ["Lu", "3a", 0, 0, 0.7431], ["Lu", "3a", 0, 0, 0.8702], ["O", "9b", 0.0246, 0.7167, 0.3701], ["O", "9b", 0.0585, 0.3444, 0.4793], ["O", "9b", 0.0575, 0.7159, 0.919]], "relaxed_in": "r²SCAN", "starting_structure": "a guess, made by putting other elements into another crystal's structure, and relaxing or resizing it with learned potentials"}, "ground_state": {"method": "r²SCAN", "program": "dft", "energy_above_hull_meV_per_atom": 96, "magnetic_order": "none"}, "notes_on_the_results": {"notes": ["Every transition is moved up by 1.22 eV, which makes the least direct gap 5.38 eV, as in HSE06. That is also its band gap.", "The transition across r²SCAN's least direct gap, at Γ, is allowed: its Kane energy 2|p|²/m is 1.46 eV, as a mean over polarisations (0.00 across c and 4.4 along c).", "Some polarisation reaches 1 per μm at 5.39 eV, and at 5.56 eV all of them do, a spread of 0.17 eV. By axis, it is first reached at 5.56 eV across c and 5.39 eV along c.", "Up to 12 eV, the mean ε₂, smoothed, has a peak of 4.8 at 9.1 eV.", "The onsets share the error of HSE06's gap. In our tests on crystals other than halides to which it gave 4 to 6 eV, HSE06 missed 14 measured band gaps by 0.4 eV on average, nearly always too narrow, and 28 edges of absorption by as much, either way."]}, "run_times": {"this_property": ["HSE06 single point with band energies (16 atoms, 25 k-points, bands at 3 k-points): 31 s on 16 vCPUs (AMD EPYC).", "r²SCAN single point with independent-particle optics, 2 runs (16 atoms, 81 k-points): 34 s (1 k-point for the optics, 64 empty bands) and 13 min (85 empty bands) on 4 vCPUs (AMD EPYC).", "Together these used 61 vCPU-minutes."]}}